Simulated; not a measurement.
{"formula": "TiSn3O8", "space_group": "Immm", "property": "phonon spectrum", "method": {"name": "harmonic phonons by finite displacements in r²SCAN", "program": "The DFT code for the forces and phonopy 4.13 for the interpolation, with our own scripts for the force constants and sums", "known_error": "In our tests of r²SCAN on insulators without moments, the highest optical frequency at Γ, without any longitudinal shift, was typically 1.3% from the measured one (91 crystals) and the entropy at 298 K 1.2% (62), with nine in ten within about 6 and 4%, but one soft polar mode was 30% too low."}, "notes": ["The force constants are from frozen waves at 5 distinct wavevectors, on a superlattice that is at least 11 Å across.", "The LO–TO splitting is from Born charges and ε∞ found by perturbation theory with r²SCAN.", "The optical frequencies at Γ are without the shift of the longitudinal modes.", "The sums over the modes are given whether or not the crystal survives to each temperature, and leave out anharmonicity and thermal expansion.", "An instability between the calculated wavevectors could be missed, as could a weak one to a uniform strain.", "The Debye temperature is that of a Debye spectrum with the same mean frequency, and can lie far from the usual one, which rests on the sound waves.", "The dispersion's lines are in the reciprocal axes of the conventional cell, and run from Γ up to the wave that doubles the primitive cell. A point with * is interpolated, which is least sure for the lowest branches, and can make a real mode imaginary. At ζ = 0 the longitudinal modes have their shift for that direction.", "Wavevectors q are in the reciprocal axes of the conventional cell.", "The values leave out spin–orbit coupling.", "The remaining notes are on the crystal's structure and ground state.", "The gap in r²SCAN is typically 20 to 30% too narrow, by our tests."], "structure": {"cell": {"a": 6.291, "b": 6.669, "c": 6.681}, "sites": [["Ti", "2a", 0, 0, 0], ["Sn", "2b", 0, 0.5, 0.5], ["Sn", "4f", 0.2492, 0.5, 0], ["O", "4g", 0, 0.2997, 0], ["O", "4h", 0, 0.1964, 0.5], ["O", "8m", 0.2392, 0, 0.1906]], "relaxed_in": "r²SCAN", "starting_structure": "an ordered model of a disordered alloy, made by putting other elements into a structure from the Materials Project or the Crystallography Open Database and relaxing it with the learned potential PET-OMat"}, "values": {"has_imaginary_modes": false, "highest_frequency_cm-1": 787, "optical_frequencies_at_gamma_cm-1": [106, 109, 129, 146, 197, 214, 230, 247, 249, 252, 265, 286, 302, 315, 327, 373, 383, 393, 419, 477, 477, 488, 494, 513, 547, 553, 562, 583, 605, 632, 688, 733, 772], "highest_longitudinal_frequency_at_gamma_cm-1": 774, "frequencies_at_zone_boundary_cm-1": {"q = (0, 0, 1)": [83, 84, 118, 125, 125, 137, 181, 215, 235, 244, 259, 270, 270, 297, 298, 301, 307, 355, 365, 373, 414, 427, 472, 480, 484, 523, 556, 568, 573, 589, 596, 634, 672, 694, 748, 766], "q = (1/2, 1/2, 0)": [88, 94, 143, 148, 167, 174, 189, 197, 222, 240, 252, 265, 267, 275, 287, 306, 312, 320, 347, 347, 403, 450, 463, 487, 508, 526, 551, 555, 568, 572, 605, 639, 700, 727, 736, 764], "q = (1/2, 0, 1/2)": [94, 106, 139, 142, 158, 196, 200, 200, 230, 239, 247, 248, 252, 272, 276, 281, 292, 334, 344, 354, 388, 462, 468, 480, 492, 529, 534, 543, 555, 624, 631, 631, 679, 697, 748, 758], "q = (0, 1/2, 1/2)": [116, 116, 117, 120, 152, 162, 172, 177, 197, 229, 251, 253, 271, 275, 282, 290, 342, 362, 373, 385, 398, 416, 467, 479, 487, 493, 532, 554, 570, 598, 641, 654, 663, 690, 764, 779]}, "dispersion_cm-1": {"(ζ, 0, 0)": {"ζ = 0": [0, 0, 0, 106, 109, 129, 153, 197, 214, 230, 247, 249, 252, 265, 286, 302, 315, 327, 374, 393, 419, 477, 477, 488, 494, 510, 540, 553, 562, 583, 605, 632, 675, 724, 733, 772], "ζ = 1/2*": [83, 94, 98, 108, 186, 198, 202, 220, 232, 236, 242, 251, 257, 263, 276, 277, 313, 326, 337, 370, 393, 463, 477, 484, 522, 529, 549, 553, 569, 571, 601, 627, 680, 709, 744, 766], "ζ = 1": [83, 84, 118, 125, 125, 137, 181, 215, 235, 244, 259, 270, 270, 297, 298, 301, 307, 355, 365, 373, 414, 427, 472, 480, 484, 523, 556, 568, 573, 589, 596, 634, 672, 694, 748, 766]}, "(0, ζ, 0)": {"ζ = 0": [0, 0, 0, 106, 109, 129, 146, 197, 214, 239, 247, 252, 265, 286, 290, 315, 327, 373, 383, 393, 403, 419, 477, 488, 494, 513, 535, 547, 553, 562, 583, 605, 688, 733, 772, 774], "ζ = 1/2*": [71, 95, 121, 126, 136, 173, 182, 184, 186, 221, 242, 253, 268, 283, 287, 315, 343, 369, 382, 384, 391, 426, 470, 482, 491, 529, 537, 556, 566, 586, 594, 642, 679, 706, 755, 785], "ζ = 1": [83, 84, 118, 125, 125, 137, 181, 215, 235, 244, 259, 270, 270, 297, 298, 301, 307, 355, 365, 373, 414, 427, 472, 480, 484, 523, 556, 568, 573, 589, 596, 634, 672, 694, 748, 766]}, "(0, 0, ζ)": {"ζ = 0": [0, 0, 0, 106, 110, 129, 146, 197, 223, 230, 249, 252, 265, 286, 302, 315, 327, 356, 373, 383, 393, 419, 477, 477, 494, 503, 513, 547, 553, 583, 605, 632, 688, 733, 743, 772], "ζ = 1/2*": [55, 80, 122, 124, 131, 152, 173, 181, 217, 237, 258, 261, 274, 275, 294, 298, 311, 355, 381, 384, 393, 429, 466, 478, 480, 482, 538, 553, 576, 585, 634, 637, 660, 710, 754, 770], "ζ = 1": [83, 84, 118, 125, 125, 137, 181, 215, 235, 244, 259, 270, 270, 297, 298, 301, 307, 355, 365, 373, 414, 427, 472, 480, 484, 523, 556, 568, 573, 589, 596, 634, 672, 694, 748, 766]}}, "density_of_states": {"bin_width_cm-1": 40, "percent_of_modes": [0, 1, 6, 7, 8, 7, 10, 8, 6, 5, 3, 6, 6, 5, 6, 5, 3, 4, 3, 3]}, "mean_frequency_cm-1": 384, "mean_frequency_by_element_cm-1": {"Ti": 289, "Sn": 211, "O": 460}, "debye_temperature_of_the_mean_frequency_K": 736, "widest_gap_cm-1": 0, "zero_point_energy_meV_per_atom": 71.4, "vibrational_free_energy_meV_per_atom": {"50 K": 71, "100 K": 70, "200 K": 63, "298 K": 49, "600 K": -30, "1000 K": -190}, "vibrational_entropy_J_per_K_mol_atoms": {"50 K": 0.7, "100 K": 3.6, "200 K": 10.7, "298 K": 17.3, "600 K": 32.0, "1000 K": 44.1}, "isochoric_heat_capacity_J_per_K_mol_atoms": {"50 K": 2.0, "100 K": 6.7, "200 K": 14.2, "298 K": 18.5, "600 K": 22.9, "1000 K": 24.2}, "isochoric_specific_heat_at_298_K_J_per_g_K": 0.417, "mean_on_site_force_constant_N_per_m": {"Ti": 282, "Sn": 418, "O": 230}, "rms_displacement_along_one_axis_at_298_K_Å": {"Ti": 0.064, "Sn": 0.056, "O": 0.073}, "rms_displacement_along_one_axis_at_0_K_Å": {"Ti": 0.039, "Sn": 0.03, "O": 0.053}, "rms_displacement_by_axis_at_298_K_Å": {"Ti": {"a": 0.056, "b": 0.065, "c": 0.07}, "Sn": {"a": 0.049, "b": 0.059, "c": 0.059}, "O": {"a": 0.064, "b": 0.076, "c": 0.078}}}, "ground_state": {"method": "r²SCAN", "program": "dft", "energy_above_hull_meV_per_atom": 28, "magnetic_order": "none"}, "notes_on_the_results": {"notes": ["The zone's boundary is listed only where a wave doubles the cell. The softest mode there has 86% of its kinetic energy on Sn and 11% on O, and moves the atoms mostly along c. Sn moves furthest.", "The spectrum has no gap wider than 6 cm⁻¹."]}, "run_times": {"this_property": ["r²SCAN single point (12 atoms, 6×6×6 k-mesh): 14 s on 4 vCPUs (Intel Xeon).", "r²SCAN single point, 55 runs: from 8 s (12 atoms, 6×6×6 k-mesh) to 21 s (24 atoms, 108 k-points) on 16 vCPUs (AMD EPYC), summing to 14 min.", "r²SCAN DFPT permittivity and Born charges with their ground state (12 atoms, 108 k-points, further k-points of its own for the field's response): 11 s on 16 vCPUs (AMD EPYC).", "phonopy, phonon spectrum and thermal properties from given force constants (12 atoms): 8 s on 4 vCPUs (Intel Xeon).", "phonopy, phonon density of states from given force constants (12 atoms): 2 s on 4 vCPUs (AMD EPYC).", "phonopy, phonon dispersion from given force constants (12 atoms): 1 s on 4 vCPUs (AMD EPYC).", "Together these used 3.8 vCPU-hours."]}}